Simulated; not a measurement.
{"formula": "SrLa4Al4TiO15", "space_group": "Cmmm", "property": "infrared spectrum", "method": {"name": "r²SCAN, from the harmonic vibrations at Γ and the Born charges", "program": "dft", "known_error": "In our tests of r²SCAN on 200 measured infrared and Raman lines of 41 crystals, half of the frequencies were within 1.6% and nine in ten within 7%, soft ones worst, but no intensity was compared with a measurement."}, "notes": ["By symmetry, the optical modes are 10Ag + 10B1g + 2B2g + 8B3g, seen in Raman spectra alone; 11B1u + 14B2u + 14B3u, seen in infrared spectra alone; and 3Au, seen in neither.", "Only a few kinds of bond are examined in naming a mode's motion, so it may also stretch others.", "The lines are at their harmonic, transverse frequencies. Stability away from Γ wasn't calculated. Intensities are areas, averaged over directions and for a mole of the formula as it's written. A relative one has the largest as 100, and is null where symmetry forbids the line. Brackets give the direction of the field that is absorbed. Only the main shares of the kinetic energy are given.", "The remaining notes are on the crystal's structure and ground state.", "In a wide-gap oxide of Ti, V, Nb, Ta, Mo or W, the gap in r²SCAN is typically 0 to 15% below the measured edge of absorption, by our tests."], "caution": "Some of these results are doubtful; see the notes after them.", "structure": {"cell": {"a": 5.378, "b": 26.954, "c": 3.822}, "sites": [["Sr", "2a", 0, 0, 0], ["La", "4i", 0, 0.2, 0], ["La", "4i", 0, 0.3973, 0], ["Al", "4j", 0, 0.1013, 0.5], ["Al", "4j", 0, 0.2992, 0.5], ["Ti", "2c", 0.5, 0, 0.5], ["O", "2b", 0.5, 0, 0], ["O", "4f", 0.25, 0.25, 0.5], ["O", "4i", 0, 0.1031, 0], ["O", "4i", 0, 0.2998, 0], ["O", "8q", 0.2485, 0.4478, 0.5], ["O", "8q", 0.2487, 0.3491, 0.5]], "relaxed_in": "r²SCAN", "starting_structure": "a calculated one from the Alexandria database"}, "values": {"infrared_active_lines": 39, "strongest_line_cm-1": 398, "its_intensity_km_per_mol": 3242, "total_intensity_km_per_mol": 27069, "highest_polar_longitudinal_frequency_cm-1": 783, "lines": [{"frequency_cm-1": 83, "symmetry": "B1g", "relative_intensity": null, "raman_active": true, "kinetic_energy": "La 88%"}, {"frequency_cm-1": 84, "symmetry": "B3g", "relative_intensity": null, "raman_active": true, "kinetic_energy": "La 96%"}, {"frequency_cm-1": 85, "symmetry": "B1u (∥ c)", "relative_intensity": 0, "raman_active": false, "kinetic_energy": "La 87%"}, {"frequency_cm-1": 87, "symmetry": "B3u (∥ a)", "relative_intensity": 0, "raman_active": false, "kinetic_energy": "La 35%, Sr 33%, O 15%"}, {"frequency_cm-1": 90, "symmetry": "B3g", "relative_intensity": null, "raman_active": true, "kinetic_energy": "La 100%"}, {"frequency_cm-1": 103, "symmetry": "B1u (∥ c)", "relative_intensity": 1, "raman_active": false, "kinetic_energy": "Sr 63%, La 32%"}, {"frequency_cm-1": 103, "symmetry": "B3u (∥ a)", "relative_intensity": 0, "raman_active": false, "kinetic_energy": "O 54%, La 40%"}, {"frequency_cm-1": 116, "symmetry": "B2u (∥ b)", "relative_intensity": 8, "raman_active": false, "kinetic_energy": "Sr 70%, La 23%"}, {"frequency_cm-1": 119, "symmetry": "B3u (∥ a)", "relative_intensity": 6, "raman_active": false, "kinetic_energy": "O 45%, La 41%"}, {"frequency_cm-1": 122, "symmetry": "B1g", "relative_intensity": null, "raman_active": true, "kinetic_energy": "La 86%"}, {"frequency_cm-1": 131, "symmetry": "B1g", "relative_intensity": null, "raman_active": true, "kinetic_energy": "O 90%"}, {"frequency_cm-1": 141, "symmetry": "Ag", "relative_intensity": null, "raman_active": true, "kinetic_energy": "La 95%"}, {"frequency_cm-1": 144, "symmetry": "Ag", "relative_intensity": null, "raman_active": true, "kinetic_energy": "La 91%"}, {"frequency_cm-1": 148, "symmetry": "B2u (∥ b)", "relative_intensity": 59, "raman_active": false, "kinetic_energy": "La 38%, O 35%, Sr 19%"}, {"frequency_cm-1": 149, "symmetry": "B1u (∥ c)", "relative_intensity": 98, "raman_active": false, "kinetic_energy": "O 52%, La 24%"}, {"frequency_cm-1": 152, "symmetry": "B2u (∥ b)", "relative_intensity": 26, "raman_active": false, "kinetic_energy": "La 75%, O 19%"}, {"frequency_cm-1": 154, "symmetry": "B3u (∥ a)", "relative_intensity": 77, "raman_active": false, "kinetic_energy": "O 52%, La 24%"}, {"frequency_cm-1": 182, "symmetry": "B1g", "relative_intensity": null, "raman_active": true, "kinetic_energy": "O 79%"}, {"frequency_cm-1": 186, "symmetry": "B3u (∥ a)", "relative_intensity": 3, "raman_active": false, "kinetic_energy": "O 61%, Sr 25%"}, {"frequency_cm-1": 196, "symmetry": "B1u (∥ c)", "relative_intensity": 6, "raman_active": false, "kinetic_energy": "Ti 44%, O 39%"}, {"frequency_cm-1": 204, "symmetry": "B3g", "relative_intensity": null, "raman_active": true, "kinetic_energy": "O 71%, Al 26%"}, {"frequency_cm-1": 242, "symmetry": "B2u (∥ b)", "relative_intensity": 17, "raman_active": false, "kinetic_energy": "O 55%, Ti 31%"}, {"frequency_cm-1": 246, "symmetry": "B1u (∥ c)", "relative_intensity": 21, "raman_active": false, "kinetic_energy": "O 44%, Ti 39%, Al 17%"}, {"frequency_cm-1": 259, "symmetry": "B3u (∥ a)", "relative_intensity": 0, "raman_active": false, "kinetic_energy": "O 97%"}, {"frequency_cm-1": 278, "symmetry": "B1g", "relative_intensity": null, "raman_active": true, "kinetic_energy": "O 98%"}, {"frequency_cm-1": 282, "symmetry": "B3u (∥ a)", "relative_intensity": 7, "raman_active": false, "kinetic_energy": "O 77%, Ti 16%"}, {"frequency_cm-1": 284, "symmetry": "Au", "relative_intensity": null, "raman_active": false, "kinetic_energy": "O 100%"}, {"frequency_cm-1": 290, "symmetry": "B2u (∥ b)", "relative_intensity": 2, "raman_active": false, "kinetic_energy": "O 87%"}, {"frequency_cm-1": 291, "symmetry": "B3u (∥ a)", "relative_intensity": 0, "raman_active": false, "kinetic_energy": "O 97%"}, {"frequency_cm-1": 297, "symmetry": "Ag", "relative_intensity": null, "raman_active": true, "kinetic_energy": "Al 53%, O 41%"}, {"frequency_cm-1": 298, "symmetry": "B1g", "relative_intensity": null, "raman_active": true, "kinetic_energy": "O 81%, Al 19%"}, {"frequency_cm-1": 313, "symmetry": "Au", "relative_intensity": null, "raman_active": false, "kinetic_energy": "O 100%"}, {"frequency_cm-1": 313, "symmetry": "B2u (∥ b)", "relative_intensity": 0, "raman_active": false, "kinetic_energy": "O 75%, Al 24%"}, {"frequency_cm-1": 319, "symmetry": "B2g", "relative_intensity": null, "raman_active": true, "kinetic_energy": "O 100%"}, {"frequency_cm-1": 319, "symmetry": "B3g", "relative_intensity": null, "raman_active": true, "kinetic_energy": "O 62%, Al 38%"}, {"frequency_cm-1": 321, "symmetry": "Ag", "relative_intensity": null, "raman_active": true, "kinetic_energy": "O 74%, Al 26%"}, {"frequency_cm-1": 338, "symmetry": "B1u (∥ c)", "relative_intensity": 17, "raman_active": false, "kinetic_energy": "O 81%, Al 15%"}, {"frequency_cm-1": 354, "symmetry": "B2g", "relative_intensity": null, "raman_active": true, "kinetic_energy": "O 100%"}, {"frequency_cm-1": 356, "symmetry": "B2u (∥ b)", "relative_intensity": 14, "raman_active": false, "kinetic_energy": "O 84%"}, {"frequency_cm-1": 362, "symmetry": "Au", "relative_intensity": null, "raman_active": false, "kinetic_energy": "O 100%"}, {"frequency_cm-1": 364, "symmetry": "Ag", "relative_intensity": null, "raman_active": true, "kinetic_energy": "O 93%"}, {"frequency_cm-1": 368, "symmetry": "B3u (∥ a)", "relative_intensity": 86, "raman_active": false, "kinetic_energy": "O 42%, Ti 35%, Al 19%"}, {"frequency_cm-1": 382, "symmetry": "B3g", "relative_intensity": null, "raman_active": true, "kinetic_energy": "Al 53%, O 47%"}, {"frequency_cm-1": 391, "symmetry": "B1u (∥ c)", "relative_intensity": 22, "raman_active": false, "kinetic_energy": "Al 57%, O 43%"}, {"frequency_cm-1": 398, "symmetry": "B2u (∥ b)", "relative_intensity": 100, "raman_active": false, "kinetic_energy": "Al 49%, O 41%"}, {"frequency_cm-1": 405, "symmetry": "B3g", "relative_intensity": null, "raman_active": true, "kinetic_energy": "Al 66%, O 34%", "motion": "stretches Al–O"}, {"frequency_cm-1": 411, "symmetry": "B1u (∥ c)", "relative_intensity": 84, "raman_active": false, "kinetic_energy": "Al 69%, O 30%", "motion": "stretches Al–O"}, {"frequency_cm-1": 442, "symmetry": "B3u (∥ a)", "relative_intensity": 46, "raman_active": false, "kinetic_energy": "Al 62%, O 30%"}, {"frequency_cm-1": 458, "symmetry": "B1g", "relative_intensity": null, "raman_active": true, "kinetic_energy": "Al 74%, O 24%", "motion": "stretches Al–O"}, {"frequency_cm-1": 479, "symmetry": "B2u (∥ b)", "relative_intensity": 7, "raman_active": false, "kinetic_energy": "O 53%, Al 32%"}, {"frequency_cm-1": 480, "symmetry": "Ag", "relative_intensity": null, "raman_active": true, "kinetic_energy": "O 72%, Al 27%"}, {"frequency_cm-1": 491, "symmetry": "B3u (∥ a)", "relative_intensity": 3, "raman_active": false, "kinetic_energy": "O 93%", "motion": "stretches Al–O"}, {"frequency_cm-1": 512, "symmetry": "B3u (∥ a)", "relative_intensity": 2, "raman_active": false, "kinetic_energy": "Al 63%, O 24%", "motion": "stretches Al–O"}, {"frequency_cm-1": 523, "symmetry": "B1g", "relative_intensity": null, "raman_active": true, "kinetic_energy": "Al 74%, O 22%", "motion": "stretches Al–O"}, {"frequency_cm-1": 537, "symmetry": "B2u (∥ b)", "relative_intensity": 8, "raman_active": false, "kinetic_energy": "O 81%"}, {"frequency_cm-1": 542, "symmetry": "B1g", "relative_intensity": null, "raman_active": true, "kinetic_energy": "O 95%", "motion": "stretches Al–O"}, {"frequency_cm-1": 561, "symmetry": "Ag", "relative_intensity": null, "raman_active": true, "kinetic_energy": "O 54%, Al 43%"}, {"frequency_cm-1": 576, "symmetry": "B2u (∥ b)", "relative_intensity": 0, "raman_active": false, "kinetic_energy": "O 71%, Al 27%"}, {"frequency_cm-1": 586, "symmetry": "B3u (∥ a)", "relative_intensity": 6, "raman_active": false, "kinetic_energy": "O 97%", "motion": "stretches Al–O and Ti–O"}, {"frequency_cm-1": 589, "symmetry": "Ag", "relative_intensity": null, "raman_active": true, "kinetic_energy": "O 80%, Al 19%"}, {"frequency_cm-1": 597, "symmetry": "B1u (∥ c)", "relative_intensity": 14, "raman_active": false, "kinetic_energy": "O 95%", "motion": "stretches Ti–O"}, {"frequency_cm-1": 610, "symmetry": "B3g", "relative_intensity": null, "raman_active": true, "kinetic_energy": "O 92%", "motion": "stretches Al–O"}, {"frequency_cm-1": 621, "symmetry": "B1u (∥ c)", "relative_intensity": 8, "raman_active": false, "kinetic_energy": "O 95%", "motion": "stretches Al–O"}, {"frequency_cm-1": 627, "symmetry": "B3g", "relative_intensity": null, "raman_active": true, "kinetic_energy": "O 94%", "motion": "stretches Al–O"}, {"frequency_cm-1": 631, "symmetry": "B1g", "relative_intensity": null, "raman_active": true, "kinetic_energy": "O 96%", "motion": "stretches Al–O"}, {"frequency_cm-1": 634, "symmetry": "B1u (∥ c)", "relative_intensity": 21, "raman_active": false, "kinetic_energy": "O 95%", "motion": "stretches Al–O"}, {"frequency_cm-1": 654, "symmetry": "B2u (∥ b)", "relative_intensity": 32, "raman_active": false, "kinetic_energy": "O 94%", "motion": "stretches Al–O"}, {"frequency_cm-1": 654, "symmetry": "B3u (∥ a)", "relative_intensity": 28, "raman_active": false, "kinetic_energy": "O 92%", "motion": "stretches Al–O"}, {"frequency_cm-1": 733, "symmetry": "Ag", "relative_intensity": null, "raman_active": true, "kinetic_energy": "O 82%, Al 16%", "motion": "stretches Al–O"}, {"frequency_cm-1": 742, "symmetry": "B2u (∥ b)", "relative_intensity": 0, "raman_active": false, "kinetic_energy": "O 95%", "motion": "stretches Al–O"}, {"frequency_cm-1": 768, "symmetry": "B2u (∥ b)", "relative_intensity": 3, "raman_active": false, "kinetic_energy": "O 81%", "motion": "stretches Al–O and Ti–O"}, {"frequency_cm-1": 789, "symmetry": "Ag", "relative_intensity": null, "raman_active": true, "kinetic_energy": "O 94%", "motion": "stretches Al–O and Ti–O"}]}, "ground_state": {"method": "r²SCAN", "program": "dft", "energy_above_hull_meV_per_atom": 9, "magnetic_order": "none"}, "notes_on_the_results": {"notes": ["The second strongest line, at 149 cm⁻¹, is 98% as strong as the strongest, so a small error could make them change places.", "The Born charges, as means over directions and each element's atoms, are 2.60 for Sr, 4.43 for La, 3.08 for Al, 5.78 for Ti and −2.56 for O. A line's dipole needn't follow from the mean Born charges, since their principal values run from −5.41 to −1.54 for O."]}, "run_times": {"this_property": ["r²SCAN DFPT Γ-point phonons, permittivity and Born charges with their ground state (25 atoms, 30 k-points, further k-points of its own for the field's response): 67 s on 16 vCPUs (AMD EPYC)."]}}